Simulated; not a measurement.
{"formula": "CdZnS2", "space_group": "Cm", "property": "large polarons", "method": {"name": "r²SCAN, by Fröhlich's model and Feynman's solution of it, from the band masses, the Born charges and the vibrations at Γ", "program": "dft", "known_error": "In our tests on six simple semiconductors and halides, the electrons' coupling lay within 20% of the value that follows from measurements in five (listed by Devreese, arXiv:cond-mat/0004497) and was half of it in CuCl (whose measured phonon we took from memory), and holes, edges of d or f bands and compounds of Pb, Bi or Po weren't tested."}, "notes": ["Masses are in electron masses, at the polar phonons' energy from each band edge, and α is the Fröhlich coupling. The model leaves out short-range forces, which can trap a carrier whatever its α.", "The remaining notes are on the crystal's structure and ground state.", "The gap in r²SCAN is typically 20 to 30% too narrow, by our tests."], "structure": {"cell": {"a": 13.169, "b": 3.954, "c": 6.942, "beta": 99.64}, "sites": [["Cd", "2a", 0, 0, 0], ["Cd", "2a", 0.2431, 0, 0.7322], ["Zn", "2a", 0.4918, 0, 0.4828], ["Zn", "2a", 0.7483, 0, 0.245], ["S", "2a", 0.1955, 0, 0.0718], ["S", "2a", 0.4381, 0, 0.7856], ["S", "2a", 0.6717, 0, 0.5258], ["S", "2a", 0.9286, 0, 0.3181]], "relaxed_in": "r²SCAN", "starting_structure": "a calculated one from the Alexandria database"}, "values": {"electron_frohlich_coupling": 0.557, "electron_polaron_binding_meV": 22, "electron_polaron_mass_m_e": 0.2, "hole_frohlich_coupling": 1.11, "hole_polaron_binding_meV": 44, "hole_polaron_mass_m_e": 0.85, "mean_longitudinal_polar_phonon_meV": 38}, "ground_state": {"method": "r²SCAN", "program": "dft", "energy_above_hull_meV_per_atom": 14, "magnetic_order": "none"}, "notes_on_the_results": {"notes": ["ε∞ is 5.50 and ε₀ is 8.98, and 1/ε∞ − 1/ε₀, as a mean over directions, is 0.0704. The longitudinal polar modes that screen most lie at about 39 meV.", "Electrons, at Γ: the conductivity mass is 0.18, and α uses ⟨√m⟩² = 0.18. Summed over the polar modes, α is 0.56, and with a mean phonon of 38 meV the length √(ħ/2mω) is 23.7 Å. The polaron is bound by 21.6 meV, and its mass is 0.20.", "Holes, at Γ: the conductivity mass is 0.65, and α uses ⟨√m⟩² = 0.71. Summed over the polar modes, α is 1.11, and with a mean phonon of 39 meV the length √(ħ/2mω) is 11.8 Å. The polaron is bound by 43.5 meV, and its mass is 0.85. With the band's anisotropy, the coupling adds to the polaron's mass, to first order, as α = 1.49 would in a round band. By direction and band, the masses run from about 0.19 to 3.4 or more, so one mass stands for them only roughly.", "Each band within 0.12 eV of an edge is calculated out to 0.4 Å⁻¹ from it, and interpolated smoothly between the calculated directions. The conductivity mass is from the carriers' mean squared speed in those bands, by Boltzmann's weights. Their kT is set to two fifths of the phonons' energy, so that a parabolic band's current would be carried at that energy.", "For the coupling and the range of masses, a band is taken as a parabola in each direction, which understates α and the polaron's mass where it flattens further out. Where it doesn't reach the phonons' energy, the parabola is fitted where it comes nearest to that, and is rough. In the coupling, a split-off band counts by its Boltzmann factor at 300 K, or is left out if it's over 0.04 eV away and flat in some direction. A polaron's mass is the conductivity mass times the factor that Feynman's whole solution gives for the ellipsoid that best fits its band.", "The remaining notes are on the crystal's structure and ground state.", "Another structure of this formula, one built by analogy in space group I-42d, lies 6 meV per atom below the crystal."]}, "run_times": {"this_property": ["r²SCAN DFPT Γ-point phonons, permittivity and Born charges with their ground state (8 atoms, 80 k-points, further k-points of its own for the field's response): 95 s on 16 vCPUs (Intel Xeon).", "r²SCAN single point with band energies (8 atoms, 60 k-points, bands at 105 k-points): 34 s on 4 vCPUs (Intel Xeon).", "Together these used 28 vCPU-minutes."]}}